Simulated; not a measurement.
{"series": "Wurtzites with 4 Mg on cation sites and 4 O on anion sites, in a cell of 48 formula units, stress-free", "what_changes": "the host", "about": "These values are gathered from the members' own records, and the series may have further members that aren't given here. A pair of members is compared in the methods that have both. The methods disagree on it if two put it in opposite orders, each by more than any stated margin, and it's otherwise too close to tell if one is within that margin. Signs are counted likewise. A percentage is null where the mean size is within the margin. Agreement between methods doesn't show that they're right.", "quantities": [{"quantity": "the rock salt phase's energy over the wurtzite phase's, in meV per formula unit", "methods_and_checks": ["DFT, from structures that the learned potential PET-MAD proposed. Each semilocal functional has its own relaxations, and any other method is a single point on those of r²SCAN+rVV10. Rock salt's cations are always quasi-random. The nearest checks against measurements follow, for r²SCAN+rVV10. The dopant's share past which rock salt is lower than wurtzite, against where it first appears in films: 33% off on 4 values (mark 25%). This missed our marks. It's 49% against 35 to 40% in AlScN, 37% against 58% in ZnMgO, and 19% against 30% in AlCrN."], "members": [{"member": "AlN", "r²SCAN+rVV10": 250.1, "r²SCAN": 291.1, "PBEsol": 168.8, "LDA": 150.8, "HSE06": 247.1}, {"member": "GaN", "r²SCAN+rVV10": 737.3, "r²SCAN": 791.5, "PBEsol": 711.7, "LDA": 724.2, "HSE06": 803.5}, {"member": "Al0.67Sc0.33N", "r²SCAN+rVV10": 73.1, "r²SCAN": 117.2, "PBEsol": 10.2, "LDA": -14.9, "HSE06": 88.2}], "agreement": {"margin": 2.0, "all methods": {"on_each_member's_sign": {"agree": 2, "disagree": 1}, "on_each_pair's_order": {"agree": 3, "disagree": 0}}, "r²SCAN against r²SCAN+rVV10": {"on_each_member's_sign": {"agree": 3, "disagree": 0}, "on_each_pair's_order": {"agree": 3, "disagree": 0}, "mean_difference": 46.4, "mean_absolute_difference_as_percent_of_the_mean_size": 13.1, "mean_absolute_difference_in_changes_between_members_as_percent_of_their_mean_size": 2.0}, "PBEsol against r²SCAN+rVV10": {"on_each_member's_sign": {"agree": 3, "disagree": 0}, "on_each_pair's_order": {"agree": 3, "disagree": 0}, "mean_difference": -56.6, "mean_absolute_difference_as_percent_of_the_mean_size": 16.0, "mean_absolute_difference_in_changes_between_members_as_percent_of_their_mean_size": 8.4}, "LDA against r²SCAN+rVV10": {"on_each_member's_sign": {"agree": 2, "disagree": 1}, "on_each_pair's_order": {"agree": 3, "disagree": 0}, "mean_difference": -66.8, "mean_absolute_difference_as_percent_of_the_mean_size": 18.9, "mean_absolute_difference_in_changes_between_members_as_percent_of_their_mean_size": 13.0}, "HSE06 against r²SCAN+rVV10": {"on_each_member's_sign": {"agree": 3, "disagree": 0}, "on_each_pair's_order": {"agree": 3, "disagree": 0}, "mean_difference": 26.1, "mean_absolute_difference_as_percent_of_the_mean_size": 7.9, "mean_absolute_difference_in_changes_between_members_as_percent_of_their_mean_size": 10.4}}}, {"quantity": "the wurtzite phase's gap, in eV", "methods_and_checks": ["DFT, from structures that the learned potential PET-MAD proposed. Each semilocal functional has its own relaxations, and any other method is a single point on those of r²SCAN+rVV10. The gap counts a defect's level. The nearest checks against measurements follow. The HSE06 gap, against AlScN, AlBN, AlYN and ZnMgO films: 12% off on 13 values (mark 10%); the changes are 39% off; 7 of 8 go the right way. This missed our marks."], "members": [{"member": "AlN", "r²SCAN+rVV10": 4.36, "r²SCAN": 4.37, "PBEsol": 3.61, "LDA": 3.88, "HSE06": 5.12}, {"member": "GaN", "r²SCAN+rVV10": 2.3, "r²SCAN": 2.3, "PBEsol": 1.82, "LDA": 2.04, "HSE06": 3.19}, {"member": "Al0.67Sc0.33N", "r²SCAN+rVV10": 3.44, "r²SCAN": 3.5, "PBEsol": 2.94, "LDA": 2.84, "HSE06": 4.34}], "agreement": {"margin": 0.03, "all methods": {"on_each_member's_sign": {"agree": 3, "disagree": 0}, "on_each_pair's_order": {"agree": 3, "disagree": 0}}, "r²SCAN against r²SCAN+rVV10": {"on_each_member's_sign": {"agree": 3, "disagree": 0}, "on_each_pair's_order": {"agree": 3, "disagree": 0}, "mean_difference": 0.0233, "mean_absolute_difference_as_percent_of_the_mean_size": 0.7, "mean_absolute_difference_in_changes_between_members_as_percent_of_their_mean_size": 2.9}, "PBEsol against r²SCAN+rVV10": {"on_each_member's_sign": {"agree": 3, "disagree": 0}, "on_each_pair's_order": {"agree": 3, "disagree": 0}, "mean_difference": -0.577, "mean_absolute_difference_as_percent_of_the_mean_size": 17.1, "mean_absolute_difference_in_changes_between_members_as_percent_of_their_mean_size": 13.1}, "LDA against r²SCAN+rVV10": {"on_each_member's_sign": {"agree": 3, "disagree": 0}, "on_each_pair's_order": {"agree": 3, "disagree": 0}, "mean_difference": -0.447, "mean_absolute_difference_as_percent_of_the_mean_size": 13.3, "mean_absolute_difference_in_changes_between_members_as_percent_of_their_mean_size": 16.5}, "HSE06 against r²SCAN+rVV10": {"on_each_member's_sign": {"agree": 3, "disagree": 0}, "on_each_pair's_order": {"agree": 3, "disagree": 0}, "mean_difference": 0.85, "mean_absolute_difference_as_percent_of_the_mean_size": 25.2, "mean_absolute_difference_in_changes_between_members_as_percent_of_their_mean_size": 6.8}}}, {"quantity": "the barrier to uniform reversal by the layered hexagonal structure, in meV per formula unit", "methods_and_checks": ["DFT, from structures that the learned potential PET-MAD proposed. Each semilocal functional has its own relaxations, and any other method is a single point on those of r²SCAN+rVV10. A barrier is its top over the starting state, so it leaves out the larger climb from any lower structure on the way. Barriers have no measured values. The nearest checks against measurements follow, for r²SCAN+rVV10. The steepest slope of a uniform reversal's energy against its polarisation, in stress-free cells, against alloy films' coercive fields: 4.0 times as large on 9 values (mark 50%). This missed our marks. In clamped AlScN it's 6 times. Films switch by nuclei and moving walls. That slope's relative changes, against those of coercive fields: the changes are 39% off; 12 of 14 go the right way. This met our marks."], "members": [{"member": "AlN", "r²SCAN+rVV10": 185.5, "r²SCAN": 194.2, "PBEsol": 157.7, "LDA": 155.0, "HSE06": 184.6}, {"member": "GaN", "r²SCAN+rVV10": 412.1, "r²SCAN": 419.1, "PBEsol": 393.9, "LDA": 408.4, "HSE06": 415.7}, {"member": "Al0.67Sc0.33N", "r²SCAN+rVV10": 75.2, "r²SCAN": 83.2, "PBEsol": 50.9, "LDA": 45.0, "HSE06": 75.7}], "agreement": {"margin": 2.0, "all methods": {"on_each_member's_sign": {"agree": 3, "disagree": 0}, "on_each_pair's_order": {"agree": 3, "disagree": 0}}, "r²SCAN against r²SCAN+rVV10": {"on_each_member's_sign": {"agree": 3, "disagree": 0}, "on_each_pair's_order": {"agree": 3, "disagree": 0}, "mean_difference": 7.9, "mean_absolute_difference_as_percent_of_the_mean_size": 3.5, "mean_absolute_difference_in_changes_between_members_as_percent_of_their_mean_size": 0.5}, "PBEsol against r²SCAN+rVV10": {"on_each_member's_sign": {"agree": 3, "disagree": 0}, "on_each_pair's_order": {"agree": 3, "disagree": 0}, "mean_difference": -23.4, "mean_absolute_difference_as_percent_of_the_mean_size": 10.4, "mean_absolute_difference_in_changes_between_members_as_percent_of_their_mean_size": 2.8}, "LDA against r²SCAN+rVV10": {"on_each_member's_sign": {"agree": 3, "disagree": 0}, "on_each_pair's_order": {"agree": 3, "disagree": 0}, "mean_difference": -21.5, "mean_absolute_difference_as_percent_of_the_mean_size": 9.6, "mean_absolute_difference_in_changes_between_members_as_percent_of_their_mean_size": 8.0}, "HSE06 against r²SCAN+rVV10": {"on_each_member's_sign": {"agree": 3, "disagree": 0}, "on_each_pair's_order": {"agree": 3, "disagree": 0}, "mean_difference": 1.07, "mean_absolute_difference_as_percent_of_the_mean_size": 0.7, "mean_absolute_difference_in_changes_between_members_as_percent_of_their_mean_size": 1.3}}}, {"quantity": "the barrier on the lowest free path found, in meV per formula unit", "methods_and_checks": ["DFT, from structures that the learned potential PET-MAD proposed. Each semilocal functional has its own relaxations, and any other method is a single point on those of r²SCAN+rVV10. A barrier is its top over the starting state, so it leaves out the larger climb from any lower structure on the way. On a free path the rows of atoms needn't reverse in step, so its barrier depends on the cell's size. The main method is r²SCAN+rVV10. The other methods have only the saddle that is highest in the main one. Barriers have no measured values. The nearest checks against measurements follow, for r²SCAN+rVV10. The steepest slope of a uniform reversal's energy against its polarisation, in stress-free cells, against alloy films' coercive fields: 4.0 times as large on 9 values (mark 50%). This missed our marks. In clamped AlScN it's 6 times. Films switch by nuclei and moving walls. That slope's relative changes, against those of coercive fields: the changes are 39% off; 12 of 14 go the right way. This met our marks."], "members": [{"member": "AlN", "r²SCAN+rVV10": 80.8, "r²SCAN": 77.5, "PBEsol": 78.7, "LDA": 81.8, "HSE06": 77.8}, {"member": "GaN", "r²SCAN+rVV10": 108.4, "r²SCAN": 102.3, "PBEsol": 101.2, "LDA": 108.6, "HSE06": 98.7}, {"member": "Al0.67Sc0.33N", "note": "Its own record lists a doubt. In PBEsol and LDA no saddle was found near the free path's top, so it has no value there.", "r²SCAN+rVV10": 56.4, "r²SCAN": 58.8, "HSE06": 55.3}], "agreement": {"margin": 2.0, "all methods": {"on_each_member's_sign": {"agree": 3, "disagree": 0}, "on_each_pair's_order": {"agree": 3, "disagree": 0}}, "r²SCAN against r²SCAN+rVV10": {"on_each_member's_sign": {"agree": 3, "disagree": 0}, "on_each_pair's_order": {"agree": 3, "disagree": 0}, "mean_difference": -2.33, "mean_absolute_difference_as_percent_of_the_mean_size": 4.8, "mean_absolute_difference_in_changes_between_members_as_percent_of_their_mean_size": 16.3}, "HSE06 against r²SCAN+rVV10": {"on_each_member's_sign": {"agree": 3, "disagree": 0}, "on_each_pair's_order": {"agree": 3, "disagree": 0}, "mean_difference": -4.6, "mean_absolute_difference_as_percent_of_the_mean_size": 5.6, "mean_absolute_difference_in_changes_between_members_as_percent_of_their_mean_size": 16.5}, "PBEsol against r²SCAN+rVV10": {"on_each_member's_sign": {"agree": 2, "disagree": 0}, "on_each_pair's_order": {"agree": 1, "disagree": 0}, "mean_difference": -4.65, "mean_absolute_difference_as_percent_of_the_mean_size": 4.9, "mean_absolute_difference_in_changes_between_members_as_percent_of_their_mean_size": 18.5}, "LDA against r²SCAN+rVV10": {"on_each_member's_sign": {"agree": 2, "disagree": 0}, "on_each_pair's_order": {"agree": 1, "disagree": 0}, "mean_difference": 0.6, "mean_absolute_difference_as_percent_of_the_mean_size": 0.6, "mean_absolute_difference_in_changes_between_members_as_percent_of_their_mean_size": 2.9}}}, {"quantity": "the polarisation that reverses by the layered hexagonal structure, in μC/cm²", "methods_and_checks": ["DFT, from structures that the learned potential PET-MAD proposed. Each semilocal functional has its own relaxations, and any other method is a single point on those of r²SCAN+rVV10. The nearest checks against measurements follow, for r²SCAN+rVV10. The polarisation, against the remanent one of AlScN, AlBN, AlYN, AlGdN, GaScN and ZnMgO films: 7% off on 15 values (mark 10%); the changes are 37% off; 6 of 6 go the right way. This met our marks."], "members": [{"member": "AlN", "r²SCAN+rVV10": 128.7, "r²SCAN": 128.5, "PBEsol": 127.5, "LDA": 129.6}, {"member": "GaN", "r²SCAN+rVV10": 128.4, "r²SCAN": 127.8, "PBEsol": 127.9, "LDA": 130.7}, {"member": "Al0.67Sc0.33N", "r²SCAN+rVV10": 100.0, "r²SCAN": 101.2, "PBEsol": 97.2, "LDA": 96.5}], "agreement": {"margin": 0.3, "all methods": {"on_each_member's_sign": {"agree": 3, "disagree": 0}, "on_each_pair's_order": {"agree": 2, "disagree": 1}}, "r²SCAN against r²SCAN+rVV10": {"on_each_member's_sign": {"agree": 3, "disagree": 0}, "on_each_pair's_order": {"agree": 2, "disagree": 0, "too_close_to_tell": 1}, "mean_difference": 0.133, "mean_absolute_difference_as_percent_of_the_mean_size": 0.6, "mean_absolute_difference_in_changes_between_members_as_percent_of_their_mean_size": 6.3}, "PBEsol against r²SCAN+rVV10": {"on_each_member's_sign": {"agree": 3, "disagree": 0}, "on_each_pair's_order": {"agree": 2, "disagree": 0, "too_close_to_tell": 1}, "mean_difference": -1.5, "mean_absolute_difference_as_percent_of_the_mean_size": 1.3, "mean_absolute_difference_in_changes_between_members_as_percent_of_their_mean_size": 8.0}, "LDA against r²SCAN+rVV10": {"on_each_member's_sign": {"agree": 3, "disagree": 0}, "on_each_pair's_order": {"agree": 2, "disagree": 0, "too_close_to_tell": 1}, "mean_difference": -0.1, "mean_absolute_difference_as_percent_of_the_mean_size": 1.9, "mean_absolute_difference_in_changes_between_members_as_percent_of_their_mean_size": 20.2}}}]}